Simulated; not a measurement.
{"formula": "NaEuBO3", "space_group": "C2/m", "property": "relaxed structure and formation energy", "method": {"name": "r²SCAN", "program": "dft", "known_error": "On oxides and halides in our tests, it missed measured formation enthalpies by 0.07 eV per atom and volumes by 1% on average. Its competing phases and elements may have used any of our builds. Put on one zero, their energies agreed within 0.13 meV per atom in nine of ten, but about one magnetic run in fifty ended in another state."}, "notes": ["A learned potential took the relaxation's first steps, and DFT finished it. No distortion of lower symmetry was looked for, except any that an order of spins or orbitals brings, so the crystal may be unstable against one.", "The hull is built from a list of measured and predicted phases of these elements, in the same method. Most of those were relaxed by a learned potential and then loosely by DFT, which in a few left the potential's cell as it was.", "A label such as Na1 counts that element's sites, in the structure's order.", "r²SCAN can make the volume of a compound of divalent Eu 5% too small.", "r²SCAN can choose the wrong magnetic order, or give one to a crystal that really has none."], "caution": "Some of these results are doubtful; see the notes after them.", "structure": {"cell": {"a": 9.151, "b": 5.399, "c": 6.003, "beta": 102.47}, "sites": [["Na", "2a", 0, 0, 0], ["Na", "2c", 0, 0, 0.5], ["Eu", "4i", 0.3311, 0, 0.2661], ["B", "4i", 0.3348, 0, 0.7502], ["O", "4i", 0.2096, 0, 0.8438], ["O", "8j", 0.1027, 0.2811, 0.3028]], "relaxed_in": "r²SCAN", "before_relaxation": {"source": "a calculated one from the Open Quantum Materials Database", "space_group": "C2/m", "cell": {"a": 8.93, "b": 5.306, "c": 5.887, "beta": 104.22}, "sites": [["Na", "2a", 0, 0, 0], ["Na", "2c", 0, 0, 0.5], ["Eu", "4i", 0.3302, 0, 0.2717], ["B", "4i", 0.3346, 0, 0.7514], ["O", "4i", 0.2107, 0, 0.8521], ["O", "8j", 0.1034, 0.2785, 0.3078]]}}, "values": {"formation_energy_eV_per_atom": -2.712, "energy_above_hull_meV_per_atom": 0, "cohesive_energy_eV_per_atom": 5.71, "band_gap_eV": 0.22, "gap_is_direct": true, "least_direct_gap_eV": 0.22, "density_g_per_cm3": 5.36, "volume_Å3_per_atom": 12.07, "magnetic_order": "ferromagnetic", "kind_of_order_is_decided_in_this_method": false, "net_moment_μB_per_formula_unit": 7.0, "dimensions_of_bonding": 3, "is_polar": false, "nearest_neighbours_Å": {"B–O": 1.38, "Na–O": 2.25, "Eu–O": 2.54}, "neighbours": {"Na1": "6 O (2 at 2.31 and 4 at 2.40 Å) [NaO₆ octahedron, angles 79 to 101°]", "Na2": "6 O (4 at 2.25 and 2 at 2.50 Å) [NaO₆ octahedron, uneven bonds, angles 84 to 96°]", "Eu": "9 O at 2.54 to 2.79 Å", "B": "3 O at 1.38 Å", "O1": "1 B at 1.38 Å, 2 Na at 2.31 and 2.50 Å and 3 Eu (1 at 2.54 and 2 at 2.78 Å)", "O2": "1 B at 1.38 Å, 2 Na at 2.25 and 2.40 Å and 3 Eu (1 at 2.63, 1 at 2.72 and 1 at 2.79 Å)"}, "shortest_distances_of_other_pairs_Å": {"Eu–B": 2.9, "Na–Na": 3.0, "Na–Eu": 3.1, "Eu–Eu": 3.7}, "lowest_mixture_of_other_formulas": [{"formula": "Na4B2O5", "space_group": "C2/c", "share_of_atoms": 0.458, "formation_energy_eV_per_atom": -2.263, "structure_is_from": "the Materials Project"}, {"formula": "Eu3BO5", "space_group": "Pnma", "share_of_atoms": 0.332, "formation_energy_eV_per_atom": -3.172, "structure_is_by_analogy": true}, {"formula": "Eu5O(BO3)3", "space_group": "Cm", "share_of_atoms": 0.193, "formation_energy_eV_per_atom": -3.099, "structure_is_by_analogy": true}, {"formula": "EuB6", "space_group": "Pm-3m", "share_of_atoms": 0.017, "formation_energy_eV_per_atom": -0.55, "structure_is_from": "the Materials Project"}], "energy_above_that_mixture_meV_per_atom": -14}, "notes_on_the_results": {"notes": ["Through its 6 O, Na1 shares faces with 2 Na and 2 Eu, edges with 4 Eu, and corners with 4 Eu and 6 B. Through its 6 O, Na2 shares faces with 2 Na and 4 Eu, edges with 2 Eu, and corners with 2 Eu and 6 B. Through its 9 O, Eu shares faces with 3 Na and 1 Eu, edges with 3 Na, 4 Eu and 4 B, and corners with 3 Na, 6 Eu and 1 B. Through its 3 O, B shares edges with 4 Eu, and corners with 6 Na and 1 Eu.", "The formation energy is relative to bcc Na, distorted bcc Eu (antiferromagnetic in r²SCAN), α-rhombohedral B and O₂ molecules.", "Another structure of this formula, one built by analogy with a form of NaSrBO₃, in space group P2_1/c, lies 1 meV per atom below the crystal, which counts as a tie, and has nearly the same volume.", "The relaxed crystal is itself among the listed phases, one built by analogy with a form of NaBaBO₃.", "Going by its formulas, the lowest mixture of competing phases holds more trivalent Eu than the crystal does. r²SCAN binds that ion too weakly, and so puts the crystal too low against that mixture.", "The magnetic order is undecided, since the lowest states are too close to rank with confidence.", "The gap depends on the order: in r²SCAN and on the same k-points, another state, with opposed spins and no net moment, has a gap that is 0.17 eV wider.", "The band gap is direct, at Γ. Both edges of the gap belong to the majority spin. r²SCAN puts europium's filled 4f states too high, so the real gap may be much wider than r²SCAN's."]}, "run_times": {"relaxation_and_ground_state": ["The learned potential PET-OMat, first guess at the structure, which DFT may not use (12 atoms): 11 s on 4 vCPUs (AMD EPYC).", "r²SCAN single point, 7 runs (12 atoms, spin-polarised): from 6 s (84 k-points, light settings) to 21 s (96 k-points, light settings) on 4 vCPUs, summing to 79 s.", "r²SCAN single point, 15 runs (spin-polarised): from 6 s (12 atoms, 288 k-points) to 92 s (48 atoms, 90 k-points) on 16 vCPUs, summing to 4.3 min.", "r²SCAN relaxation (12 atoms, 144 k-points, spin-polarised, 5 steps): 15 s on 16 vCPUs (Intel Xeon).", "r²SCAN single point with band energies, 2 runs (12 atoms, 360 k-points, spin-polarised): 15 s (bands at 15 k-points) and 26 s (bands at 227 k-points) on 16 vCPUs (Intel Xeon).", "Together these used 90 vCPU-minutes."]}}